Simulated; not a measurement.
{"formula": "K3LiCu2F9", "space_group": "P-3m1", "property": "relaxed structure and formation energy", "method": {"name": "r²SCAN", "program": "dft", "known_error": "On oxides and halides in our tests, it missed measured formation enthalpies by 0.07 eV per atom and volumes by 1% on average. Its competing phases and elements may have used any of our builds. Put on one zero, their energies agreed within 0.13 meV per atom in nine of ten, but about one magnetic run in fifty ended in another state."}, "notes": ["A learned potential took the relaxation's first steps, and DFT finished it. No distortion of lower symmetry was looked for, except any that an order of spins or orbitals brings, so the crystal may be unstable against one.", "The hull is built from a list of measured and predicted phases of these elements, in the same method. Most of those were relaxed by a learned potential and then loosely by DFT, which in a few left the potential's cell as it was.", "In our tests the cohesive energies of 22 transition metals missed by 0.4 eV per atom on average, and a compound carries its elements' errors in proportion.", "A label such as K1 counts that element's sites, in the structure's order.", "The formation energy is relative to bcc K, bcc Li, fcc Cu and F₂ molecules.", "Our list of phases has no other structure of this formula, so none was compared.", "Its gap is called direct or indirect in the zone of the magnetic cell, which is twice as large as the crystal's primitive cell and folds its bands.", "r²SCAN can choose the wrong magnetic order, or give one to a crystal that really has none."], "caution": "Some of these results are doubtful; see the notes after them.", "values": {"formation_energy_eV_per_atom": -2.545, "energy_above_hull_meV_per_atom": 14, "cohesive_energy_eV_per_atom": 3.87, "band_gap_eV": 0.61, "gap_is_direct": false, "least_direct_gap_eV": 0.68, "density_g_per_cm3": 3.76, "volume_Å3_per_atom": 12.45, "magnetic_order": "antiferromagnetic", "kind_of_order_is_decided_in_this_method": true, "net_moment_μB_per_formula_unit": 0.0, "dimensions_of_bonding": 3, "is_polar": false, "nearest_neighbours_Å": {"Cu–F": 1.91, "Li–F": 2.05, "K–F": 2.77}, "neighbours": {"K1": "12 F (6 at 2.77 and 6 at 2.80 Å) [KF₁₂ cuboctahedron]", "K2": "12 F (3 at 2.77, 6 at 2.80 and 3 at 2.88 Å) [KF₁₂ cuboctahedron]", "Li": "6 F at 2.05 Å [LiF₆ octahedron]", "Cu": "6 F (3 at 1.91 and 3 at 1.99 Å) [CuF₆ octahedron]", "F1": "2 Cu at 1.99 Å (180° apart) and 4 K (2 at 2.80 and 2 at 2.88 Å)", "F2": "1 Cu at 1.91 Å, 1 Li at 2.05 Å and 4 K (2 at 2.77 and 2 at 2.80 Å)"}, "shortest_distances_of_other_pairs_Å": {"K–Cu": 3.34, "K–Li": 3.4, "K–K": 3.86, "Li–Cu": 3.96, "Cu–Cu": 3.97}, "lowest_mixture_of_other_formulas": [{"formula": "K4LiCu3F12", "space_group": "Im-3m", "share_of_atoms": 0.667, "formation_energy_eV_per_atom": -2.523, "structure_is_from": "Alexandria"}, {"formula": "K2LiCuF6", "space_group": "Fm-3m", "share_of_atoms": 0.333, "formation_energy_eV_per_atom": -2.63, "structure_is_from": "the Materials Project"}], "energy_above_that_mixture_meV_per_atom": 14}, "structure": {"cell": {"a": 5.599, "c": 6.879}, "sites": [["K", "1a", 0, 0, 0], ["K", "2d", "1/3", "2/3", 0.3467], ["Li", "1b", 0, 0, 0.5], ["Cu", "2d", "1/3", "2/3", 0.8323], ["F", "3e", 0.5, 0, 0], ["F", "6i", 0.17, 0.83, 0.6762]], "relaxed_in": "r²SCAN", "before_relaxation": {"source": "a calculated one from the Alexandria database", "space_group": "P-3m1", "cell": {"a": 5.715, "c": 7.017}, "sites": [["K", "1a", 0, 0, 0], ["K", "2d", "1/3", "2/3", 0.3436], ["Li", "1b", 0, 0, 0.5], ["Cu", "2d", "1/3", "2/3", 0.8304], ["F", "3e", 0.5, 0, 0], ["F", "6i", 0.1705, 0.8295, 0.675]]}}, "notes_on_the_results": {"notes": ["Through its 6 F, Li shares corners with 6 Cu. Through its 6 F, Cu shares corners with 3 Li and 3 Cu (Cu–F–Cu 180°). That count leaves out K.", "In its magnetic order, a distortion strains the crystal by up to 1.5% and shifts atoms by up to 0.06 Å, which is averaged out in the structure that is given. Before that averaging, Cu has 6 F at 1.88 to 2.03 Å.", "Without a U, the gap in r²SCAN of a compound with moments on an open d shell can be several times too narrow."]}, "run_times": {"relaxation_and_ground_state": ["The learned potential PET-MAD, first guess at the structure, which DFT may not use (15 atoms): 11 s on 4 vCPUs (AMD EPYC).", "r²SCAN single point, 5 runs (15 atoms): from 12 s (144 k-points, light settings) to 30 s (144 k-points, spin-polarised, light settings) on 4 vCPUs (Intel Xeon), summing to 94 s.", "r²SCAN single point, 16 runs (spin-polarised): from 5 s (15 atoms, 5×5×5 k-mesh, light settings) to 38 s (30 atoms, 72 k-points, light settings) on 16 vCPUs, summing to 4.1 min.", "r²SCAN relaxation, 5 runs (spin-polarised): from 10 s (15 atoms, 240 k-points, 2 steps) to 42 s (30 atoms, 48 k-points, 7 steps) on 16 vCPUs, summing to 2.0 min.", "r²SCAN single point with band energies, 3 runs (30 atoms, 120 k-points, spin-polarised): from 31 s (bands at 121 k-points) to 47 s (bands at 42 k-points) on 16 vCPUs, summing to 1.9 min.", "Together these used 2.3 vCPU-hours."]}}